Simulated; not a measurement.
{"formula": "Sr2CuO2(CO3)", "space_group": "I-42m", "property": "relaxed structure and formation energy", "method": {"name": "r²SCAN+U (U = 3 eV on Cu)", "program": "dft", "known_error": "On oxides, oxysalts and halides of mono- and divalent Cu in our tests, each left out of the fit of its elements' energies, it missed measured formation enthalpies by 0.02 eV per atom on average. Its competing phases and elements may have used any of our builds. Put on one zero, their energies agreed within 0.13 meV per atom in nine of ten, but about one magnetic run in fifty ended in another state."}, "notes": ["A learned potential took the relaxation's first steps, and DFT finished it. No distortion of lower symmetry was looked for, except any that an order of spins or orbitals brings, so the crystal may be unstable against one.", "The hull is built from a list of measured and predicted phases of these elements, in the same method. Most of those were relaxed by a learned potential and then loosely by DFT, which in a few left the potential's cell as it was.", "The energies of the metals with a U, and of O₂, F₂ and Cl₂, each have a shift that is fitted to measured formation enthalpies.", "A label such as Cu1 counts that element's sites, in the structure's order.", "In our tests on ten oxides and oxychlorides of divalent Cu, the gap in r²SCAN with a U missed measured ones by 0.4 eV on average, and was from 1.0 too narrow to 0.4 too wide.", "r²SCAN+U can choose the wrong magnetic order, or give one to a crystal that really has none."], "caution": "Some of these results are doubtful; see the notes after them.", "values": {"formation_energy_eV_per_atom": -2.276, "energy_above_hull_meV_per_atom": 28, "band_gap_eV": 1.06, "gap_is_direct": false, "least_direct_gap_eV": 1.9, "density_g_per_cm3": 4.78, "volume_Å3_per_atom": 12.78, "magnetic_order": "ferrimagnetic", "kind_of_order_is_decided_in_this_method": true, "net_moment_μB_per_formula_unit": 0.0, "dimensions_of_bonding": 3, "is_polar": false, "nearest_neighbours_Å": {"C–O": 1.29, "Cu–O": 1.93, "Sr–O": 2.55}, "neighbours": {"Sr": "8 O at 2.55 to 2.85 Å [2 more O at 3.40 Å]", "Cu1": "6 O (4 at 1.97 and 2 at 2.44 Å) [CuO₆ octahedron, uneven bonds]", "Cu2": "4 O at 1.93 Å [CuO₄ square]", "C": "3 O at 1.29 Å", "O1": "1 C at 1.29 Å, 1 Cu at 2.44 Å (C–O–Cu 180°) and 4 Sr at 2.85 Å", "O2": "1 C at 1.29 Å and 2 Sr at 2.60 Å", "O3": "2 Cu at 1.93 and 1.97 Å (176° apart) and 4 Sr (2 at 2.55 and 2 at 2.63 Å)"}, "shortest_distances_of_other_pairs_Å": {"Sr–Cu": 3.24, "Sr–Sr": 3.4, "Cu–Cu": 3.9}, "lowest_mixture_of_other_formulas": [{"formula": "SrCO3", "space_group": "Pnma", "share_of_atoms": 0.556, "formation_energy_eV_per_atom": -2.552, "structure_is_from": "the Materials Project"}, {"formula": "SrCuO2", "space_group": "Cmcm", "share_of_atoms": 0.444, "formation_energy_eV_per_atom": -1.993, "structure_is_from": "the Materials Project"}], "energy_above_that_mixture_meV_per_atom": 28}, "structure": {"cell": {"a": 5.513, "c": 15.133}, "sites": [["Sr", "8h", 0, 0.5, 0.1125], ["Cu", "2a", 0, 0, 0], ["Cu", "2b", 0, 0, 0.5], ["C", "4e", 0, 0, 0.2461], ["O", "4e", 0, 0, 0.161], ["O", "8i", 0.1435, 0.1435, 0.288], ["O", "8i", 0.2478, 0.2478, 0.504]], "relaxed_in": "r²SCAN+U (U = 3 eV on Cu)", "before_relaxation": {"source": "a calculated one from the Alexandria database", "space_group": "I-42m", "cell": {"a": 5.552, "c": 15.434}, "sites": [["Sr", "8h", 0, 0.5, 0.1123], ["Cu", "2a", 0, 0, 0], ["Cu", "2b", 0, 0, 0.5], ["C", "4e", 0, 0, 0.2484], ["O", "4e", 0, 0, 0.1641], ["O", "8i", 0.1438, 0.1438, 0.29], ["O", "8i", 0.2479, 0.2479, 0.5051]]}}, "notes_on_the_results": {"notes": ["Through its 8 O, Sr shares faces with 3 Sr and 2 Cu, edges with 2 Sr and 2 Cu, and corners with 6 Sr and 4 C. Through its 6 O, Cu1 shares faces with 8 Sr, and corners with 4 Cu (Cu–O–Cu 176°) and 2 C. Through its 4 O, Cu2 shares edges with 8 Sr, and corners with 4 Cu (Cu–O–Cu 176°). Through its 3 O, C shares corners with 8 Sr and 1 Cu.", "The formation energy is relative to fcc Sr (ferromagnetic in r²SCAN, unlike the real metal; the moments lower that metal by about 8 meV per Sr atom), Cu's fitted energy, graphite and O₂'s fitted energy.", "Another structure of this formula, one from the Materials Project in space group I-4, lies 9 meV per atom below the crystal. That structure has a formation energy of −2.285 eV per atom and 12.7 Å³ per atom, and is listed with 36 atoms in its primitive cell. On its own mesh of k-points, that structure's gap is 1.2 eV in r²SCAN+U (a full calculation may find another magnetic order, and a gap that differs by about 1 eV). The Materials Project or the COD lists a sample in that space group.", "Its opposed Cu moments are equal, as in an antiferromagnet, and it counts as ferrimagnetic only because no symmetry relates their sites.", "Occupations of the d shells' natural orbitals, out of 1 for each spin, with U = 3 eV on Cu: Cu1, majority 1.00 × 3, 0.98, 0.97 and minority 1.00 × 3, 0.98, 0.42; Cu2, majority 1.00 × 3, 0.98, 0.97 and minority 1.00 × 3, 0.97, 0.45.", "The electrons with a U may settle in several states, and this is the lowest that a search found in this cell.", "The band gap is indirect, from the zone-boundary point k = (0.5, 0, 0.5) to the zone-boundary point k = (0.5, 0.5, 0.5). Both edges of the gap belong to the spin of the negative moments. The least direct gap within one spin lies at the zone-boundary point k = (0.5, 0, 0.5). Here k is in the reciprocal axes of the conventional cell."]}, "run_times": {"relaxation_and_ground_state": ["The learned potential PET-MAD, first guess at the structure, which DFT may not use (18 atoms): 15 s on 4 vCPUs (AMD EPYC).", "r²SCAN+U single point (18 atoms, 36 k-points, spin-polarised): 38 s on 4 vCPUs (AMD EPYC).", "r²SCAN+U search for the lowest filling of the orbitals, 3 runs (18 atoms, 16 k-points, spin-polarised, light settings): 8 to 35 s each on 4 vCPUs (AMD EPYC), summing to 53 s.", "r²SCAN+U single point, 9 runs (18 atoms): from 9 s (32 k-points, spin-polarised, light settings) to 34 s (144 k-points, spin-polarised, light settings) on 4 vCPUs (AMD EPYC), summing to 2.8 min.", "r²SCAN+U single point, 12 runs (spin-polarised): from 15 s (18 atoms, 200 k-points) to 4.3 min (72 atoms, 108 k-points, light settings) on 16 vCPUs (AMD EPYC), summing to 10 min.", "r²SCAN+U relaxation, 2 runs (18 atoms, 200 k-points, spin-polarised, 6 steps): 25 to 68 s each on 16 vCPUs (AMD EPYC).", "r²SCAN+U single point with band energies, 2 runs (18 atoms, 200 k-points, spin-polarised): 19 s (bands at 31 k-points) and 21 s (bands at 53 k-points) on 16 vCPUs (AMD EPYC).", "Together these used 3.6 vCPU-hours."]}}